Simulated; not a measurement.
{"formula": "Y2IrPd", "space_group": "P4/mmm", "property": "orbital make-up of the electronic states", "method": {"name": "r²SCAN, with Löwdin's projections of the states", "program": "our DFT code", "known_error": "In our tests on 61 crystals, our DFT code and VASP agreed within 0.05 eV on a centre and 1 point on a share nine times in ten, but another choice of orbitals often changes a share by 10 to 60% of itself, and typically moves a centre by 0.1 eV, or by 0.3 for an early metal's d and 0.7 for a metal's p."}, "notes": ["Our DFT code projects the states on free atoms' orbitals, made orthogonal by Löwdin's method, and our own script averages over energy, so counts and shares are approximate.", "A shell's centre is the mean energy of the middle 80% of its filled states, over all its element's atoms, and its marks are the means around their 10% and 90% points. Its count includes its share of the bonds, so a formally empty shell has one too.", "Energies are from the Fermi level, and states are counted down to −12 eV, or −17 for Y 4d. A shell may have gaps between its marks, so its centre is a mean and needn't be a level. Weight in a distant band can pull a mark far out, and the centre too.", "Densities of states are of both spins, and are converged to about 5%, except beside narrow peaks and in dips. Those at the Fermi level are averaged over about 0.1 eV, so beside a steep edge they take in its tail.", "The rest of the states lies in shells that aren't named, such as most elements' outer s, or in no orbital, as between the atoms. Most metals' empty p shells aren't projected on, so their neighbours' counts and shares take in part of that weight.", "The d shell of Y is wide enough to take in part of the neighbours' states, so its weight in the filled states and at the Fermi level can be too high.", "These states are calculated without spin–orbit coupling, which would split Ir 5d."], "structure": {"cell": {"a": 3.433, "c": 7.027}, "sites": [["Y", "2g", 0, 0, 0.2406], ["Ir", "1c", 0.5, 0.5, 0], ["Pd", "1d", 0.5, 0.5, 0.5]], "relaxed_in": "r²SCAN", "starting_structure": "a calculated one from the Alexandria database"}, "values": {"filled_shells": {"Y 4d": {"electrons_per_atom": 2.0, "centre_eV": -2.81, "lower_mark_eV": -4.4, "upper_mark_eV": -0.7}, "Ir 5d": {"electrons_per_atom": 8.0, "centre_eV": -2.67, "lower_mark_eV": -3.9, "upper_mark_eV": -1.5}, "Pd 4d": {"electrons_per_atom": 9.3, "centre_eV": -3.46, "lower_mark_eV": -4.2, "upper_mark_eV": -2.4}}, "states_at_the_fermi_level_per_eV_per_atom": 0.63, "mean_states_per_eV_per_atom_in_ranges_from_the_fermi_level": {"−1.5 to 0 eV": 0.4, "−0.3 to 0 eV": 0.55, "0 to 0.3 eV": 0.62, "0 to 1.5 eV": 0.72}, "shares_at_the_fermi_level_percent": {"Y 4d": 38, "Ir 5d": 34, "Pd 4d": 6, "the rest": 22}, "states_at_the_fermi_level_per_eV_per_atom_of_its_element": {"Y 4d": 0.48, "Ir 5d": 0.85, "Pd 4d": 0.15}}, "ground_state": {"method": "r²SCAN", "program": "our DFT code", "energy_above_hull_meV_per_atom": 29, "magnetic_order": "none"}, "notes_on_the_results": {"notes": ["Within 1.5 eV of the Fermi level the density of states, per eV and atom and averaged over about 0.1 eV, is highest (0.91) at +1.45 eV. Within 1.5 eV of the Fermi level it is lowest (0.17) at −0.55 eV.", "The remaining notes are on the crystal's structure and ground state.", "The crystal lies 29 meV per atom above another structure of this formula, one from the Materials Project in space group Fm-3m."]}, "run_times": {"this_property": ["Our DFT code, r²SCAN single point with density of states (4 atoms, 500 k-points, 3,610-point k-mesh for the density of states): 22 s on 4 vCPUs (AMD EPYC)."]}}